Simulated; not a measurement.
{"material": "an amorphous solid of 72.2% SiO₂, 27.8% Na₂O by moles", "nominal_atomic_percent": {"Na": 18.53, "O": 57.4, "Si": 24.07}, "how_its_cells_were_made": "The learned potential PET-MAD-S 1.6 cooled 6 melts of about 98 atoms (starting temperature 3600 to 4200 K) at 79 to 93 K/ps, with its pressure corrected to DFT's, to 45% of their starting temperature, and then to 300 K in a few ps. VASP, in r²SCAN+rVV10 without spin, then relaxed each glass's atoms and volume at 0 K. Springs kept the hot anions from pairing. So fast a quench leaves more disorder than a real glass has, and the composition may really crystallise or unmix.", "cell": "Number 1 of 6. One cell's values scatter about the glass's.", "atoms_in_the_cell": {"Na": 18, "O": 57, "Si": 24}, "structure": {"method": "A learned potential's quench, last relaxed in r²SCAN+rVV10 by our DFT code.", "cubic_cell_side_angstrom": 11.109, "positions_angstrom": {"Na": [[7.87, 1.6, 5.02], [10.98, 3.66, 3.69], [6.1, 9.28, 10.72], [7.51, 3.9, 0.35], [4.34, 0.29, 0.32], [3.38, 2.06, 9.16], [3.83, 7.64, 11.07], [4.54, 5.3, 10.03], [5.7, 6.34, 5.78], [10.84, 2.3, 1.19], [7.03, 6.77, 1.09], [1.59, 4.92, 0.04], [9.3, 7.06, 6.96], [1.57, 9.23, 5.82], [1.55, 4.1, 8.2], [7.49, 4.11, 3.14], [1.86, 6.41, 2.8], [9.19, 10.06, 8.5]], "O": [[2.17, 8.63, 8.17], [5.36, 1.49, 9.72], [5.86, 4.85, 1.63], [4.67, 0.25, 2.66], [0.15, 0.24, 10.89], [4.39, 1.91, 6.92], [4.23, 4.22, 5.6], [7.03, 10.54, 3.45], [7.65, 2.39, 8.55], [6.7, 2.02, 3.2], [8.67, 8.6, 2.76], [10.63, 9.47, 4.22], [10.69, 7.05, 2.65], [11.07, 9.41, 1.67], [1.79, 4.72, 4.79], [0.06, 7.0, 8.68], [6.09, 7.15, 10.07], [8.28, 9.26, 5.31], [0.21, 4.65, 1.79], [2.45, 10.9, 4.07], [7.63, 0.12, 9.77], [1.07, 0.7, 5.97], [6.44, 7.96, 4.02], [10.63, 6.49, 0.1], [5.39, 8.33, 1.59], [6.61, 0.36, 1.02], [6.37, 0.34, 7.46], [4.48, 6.44, 3.35], [3.92, 9.62, 10.06], [3.85, 4.04, 8.28], [2.7, 2.28, 4.7], [7.18, 4.92, 9.33], [3.37, 5.73, 1.08], [7.05, 6.83, 7.47], [10.74, 5.36, 5.96], [2.06, 0.07, 9.09], [8.69, 2.01, 0.38], [9.62, 0.34, 5.93], [3.69, 4.01, 3.02], [10.41, 9.11, 6.86], [10.44, 8.96, 10.22], [8.68, 7.18, 9.48], [6.25, 3.89, 7.0], [10.78, 0.75, 8.29], [8.72, 5.43, 1.66], [4.92, 11.07, 5.22], [1.86, 6.14, 7.09], [2.46, 6.38, 9.64], [8.85, 4.44, 7.42], [0.46, 1.56, 3.41], [8.95, 10.45, 0.66], [1.24, 7.3, 4.8], [4.06, 8.99, 3.83], [3.87, 10.43, 7.47], [1.19, 2.45, 9.8], [8.98, 3.64, 4.85], [10.74, 2.79, 6.63]], "Si": [[4.88, 0.37, 6.78], [6.3, 0.64, 2.62], [7.58, 9.1, 3.85], [1.57, 1.13, 4.42], [10.46, 10.04, 0.32], [1.14, 5.99, 5.63], [7.15, 6.61, 9.03], [10.24, 5.81, 1.58], [9.79, 9.8, 5.6], [4.42, 5.22, 2.15], [3.12, 3.81, 4.49], [8.02, 0.62, 0.22], [10.82, 1.16, 6.71], [3.04, 9.89, 8.79], [5.07, 7.94, 3.07], [6.65, 1.13, 8.9], [10.31, 8.6, 2.87], [9.77, 4.04, 6.14], [0.76, 0.95, 9.53], [1.71, 7.07, 8.46], [7.46, 3.92, 8.08], [4.02, 10.59, 3.95], [10.21, 7.36, 9.93], [4.65, 3.53, 7.03]]}}, "density": {"method": "The volume that VASP's r²SCAN+rVV10 gave after the learned potential's quench.", "known_error": "It was 4% from the measured density (root mean square) in 45 oxide glasses and dense films.", "g_per_cm3": 2.42}, "thermal_conductivity": {"method": "Calculated by the harmonic theory of Allen and Feldman, in r²SCAN+rVV10 without spin, by our plane-wave PAW DFT code. That relaxed the cell's atoms again at its volume, to 0.003 eV/Å, and found its force constants by perturbation theory, at 500 eV and Γ. They were interpolated to 4×4×4 wavevectors, with the long-ranged forces of the Born charges. A mode's diffusivity sums its couplings to the others by the heat flux, and we gave that sum's delta function a Gaussian's standard deviation of 1.3 meV, which is four spacings of the lower half of the modes. The modes have Bose–Einstein statistics, and the structure is frozen at every temperature. Anharmonicity, the long free paths of sound waves, any electrons' heat and a film's interfaces are left out.", "known_error": "It usually reads low, and it failed its check on films. For about 55 bulk oxide glasses at room temperature, it gave a median 0.8 of the measured value, and 0.65 to 1.1 for eight in ten. About a quarter of those were measured as diffusivities, which we multiplied by our own heat capacities. For 19 oxide and nitride films the median was 0.8 too, but that range was 0.5 to 1.6, and it predicted the changes between one laboratory's films no better than assuming none. In–Zn and In–Ga–Zn oxides read 0.45 to 0.75, and no oxide of Hf or Zr could be checked. Other temperatures are nearly unchecked, and the cold values can be much lower still, as Si₃N₄'s was at 100 K.", "at_300_k_w_per_m_k": 0.837, "along_x_y_and_z_at_300_k_w_per_m_k": [0.854, 0.84, 0.816], "by_temperature_w_per_m_k": {"100 K": 0.464, "150 K": 0.616, "200 K": 0.715, "250 K": 0.785, "300 K": 0.837, "400 K": 0.908, "500 K": 0.954, "600 K": 0.984}}, "dielectric_response": {"method": "Perturbation theory in r²SCAN+rVV10 by our DFT code, on a shifted 2×2×2 mesh, with the ions' part from the harmonic modes at Γ. One soft mode can dominate that part in a cell.", "known_error": "These weren't themselves checked against measurements. In 356 oxide cells both constants were a median 2% above those of a method in VASP, whose static constant erred by about 25% against measured oxides. That one was 1.6 to 1.8 times too high for five of nine films with much La or Zr, and only 0.4 to 0.6 of the four highest measured constants, those of Nb₂O₅, SrTa₂O₆, LaLuO₃ and a bismuth borate.", "electronic_dielectric_constant": 2.25, "static_dielectric_constant": 5.61, "mean_born_charges_e": {"Na": 1.06, "O": -1.61, "Si": 3.03}}, "run_times": ["r²SCAN+rVV10 relaxation, perturbation theory with a field and Allen–Feldman sums in our DFT code (99 atoms): 420 s on 16 vCPUs (AMD EPYC)."]}